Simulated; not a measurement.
{"material": "amorphous SiO₂/largely crystalline HfO₂ with an oxide layer of 50% Ca and 50% Y", "family": "dipole layers between amorphous silica and largely crystalline hafnia", "design": {"dopant": "Ca", "codopant": "Y", "share": 50}, "added_cations_1e14_per_cm2": {"Ca": 3.63, "Y": 3.63}, "method": "Learned potentials made this structure. NEP89 quenched the two films, and PET-MAD relaxed them, and then, with every mass set to 25 u, melted the middle of the stack at 5000 K, held it at 3200 K for 4.5 ps, cooled it to 1400 K in 9 ps and then to 100 K, and relaxed it. r²SCAN at 500 eV (PAW, Γ point, dipole correction) then relaxed it for up to 12 steps, towards 0.12 eV/Å. Atoms tagged 0 stayed where the potentials put them, and those tagged 2 moved as one body. The undoped stacks' and crystalline oxides' values were calculated beforehand in the DFT code, with the same PAW files. A threshold shift is the vacuum step of a blank, which is the same stack with a layer of HfO₂, less this stack's.", "check_against_measurements": "This method missed its check: for six elements, differences between mean shifts were 0.32 V off, where 0.25 was allowed and predicting no change gives 0.44. That supports a large change's direction, and not its size. The other quantities are unchecked. No measured shift was compared for Ca. Measured with Y alone, in other stacks: −0.14 V for 0.1 nm of its oxide, and −0.22 V for 0.7 nm (Zheng et al., IEEE Transactions on Electron Devices, 2022).", "limits": "There is no silicon channel, gate metal or fixed charge, and the layer was put at the interface by hand. The potentials have no explicit long-range electrostatics. PET-MAD's energies favour large dipoles more than r²SCAN's do, so it probably exaggerates differences between layers. The slab's free faces can set its gap. The melt's height is fixed by an assumed volume for each oxide, which the added thickness mostly repeats.", "note": "This is one small glass. Its step scatters from glass to glass by 0.6 to 1.2 V, depending on the layer, so only the mean of many is a prediction. A state's shares are as the DFT code divides it among the atoms, and another division would give other shares.", "zero_of_the_shifts": "The blank only adds HfO₂ to HfO₂, which should shift nothing, yet its vacuum step lies 0.26 ± 0.05 V from that of the stack with no layer, for an unknown cause. So the zero of these shifts is unsure by about that much, and those from the blank were mostly more negative than the measured ones.", "threshold_shift_of_all_cells_V": {"mean": -0.735, "standard_error": 0.08, "cells": 128, "mean_from_the_stack_with_no_layer": -0.47}, "r2SCAN": {"vacuum_step_hafnia_less_silica_eV": -1.823, "slab_gap_eV": 3.788, "highest_filled_state_shares": {"O": 0.94, "Si": 0.04, "Hf": 0.0, "Y": 0.0, "Ca": 0.02}, "lowest_empty_state_shares": {"O": 0.4, "Si": 0.0, "Hf": 0.6, "Y": 0.0, "Ca": 0.0}, "threshold_shift_V": 1.075, "largest_force_left_eV_per_angstrom": 0.056, "dopants": {"Ca": {"effective_coordination_number": 4.5, "oxygen_bond_angstrom": 2.384, "share_of_its_oxygens_on_Si": 0.76, "share_of_its_oxygens_on_Hf": 0.35}, "Y": {"effective_coordination_number": 5.97, "oxygen_bond_angstrom": 2.305, "share_of_its_oxygens_on_Si": 0.61, "share_of_its_oxygens_on_Hf": 0.57}}, "Si_O_Si_bridges": 39, "oxygens_on_one_Si": 18, "O_O_bonds": 0}, "structure_from_the_learned_potentials": {"cell_angstrom": [10.5, 10.5, 29.0], "elements": "O Si Si O Si Si O O O O O O O O Si Si O Si O O Si O Si O O O O O O O O O Si Si Si Si O Si O O O O O O O O O Si Si Si O O Si O Si Si Si O O Si O Si O O O O O O O O Si O O O O Hf O Hf Hf O O Hf O O Hf O O O O O O O O O Hf O O O O Hf Hf O Hf Hf Hf O O Hf O Hf O O Hf Hf Hf O Hf O Hf Hf O Hf O O O O O O O O O O O O Hf O O Hf O O Hf Hf O O O O O O O Y Ca O Y O O O Y Ca Ca Y O Ca", "tags": "001111010100100111101010100001111000001110011111100001000101111000001001212112212111211222221112121212211222212222211212111111122121111222211212111111111111111111", "positions_angstrom": [[3.792, 8.636, 7.735], [7.759, 6.128, 6.002], [9.126, 1.125, 9.408], [6.764, 0.544, 14.982], [10.357, 8.818, 8.899], [1.283, 8.9, 11.765], [2.529, 9.743, 5.806], [4.101, 4.91, 9.907], [0.84, 8.974, 7.609], [9.566, 7.471, 8.772], [9.82, 1.981, 8.137], [0.315, 0.647, 6.117], [0.697, 8.801, 10.281], [5.934, 2.507, 5.711], [5.158, 8.145, 8.476], [6.441, 2.161, 15.091], [6.791, 5.865, 14.497], [3.171, 1.154, 9.122], [2.484, 1.496, 15.83], [5.305, 6.587, 8.094], [10.4, 1.092, 12.249], [7.894, 6.068, 7.613], [2.316, 4.66, 16.252], [7.062, 10.428, 5.666], [5.627, 2.813, 10.209], [6.581, 5.103, 5.554], [7.075, 1.338, 7.863], [5.059, 8.904, 5.428], [7.426, 7.683, 5.593], [5.047, 8.536, 10.051], [2.917, 8.535, 11.772], [4.857, 10.375, 12.052], [6.131, 7.229, 13.817], [0.003, 4.905, 6.14], [1.467, 10.311, 6.89], [2.9, 5.617, 5.935], [6.392, 8.9, 7.733], [5.436, 4.038, 6.019], [3.966, 3.475, 12.228], [9.389, 1.345, 18.687], [0.725, 7.762, 12.751], [0.161, 3.307, 5.987], [8.515, 2.015, 5.814], [3.286, 5.28, 15.144], [9.174, 0.383, 12.983], [7.527, 1.182, 10.086], [2.952, 2.499, 10.007], [10.436, 3.272, 14.367], [6.146, 1.679, 9.164], [7.073, 1.446, 6.245], [10.377, 5.223, 7.739], [4.625, 1.343, 8.443], [3.629, 8.592, 6.099], [8.934, 5.378, 10.094], [6.535, 8.962, 6.094], [9.963, 1.967, 6.517], [4.356, 5.309, 8.358], [1.168, 0.004, 12.243], [9.2, 5.596, 5.419], [4.148, 3.438, 10.637], [3.138, 10.369, 10.078], [4.074, 9.45, 11.022], [9.324, 10.071, 9.0], [1.372, 5.433, 5.467], [4.016, 4.548, 5.348], [2.956, 5.472, 7.56], [5.168, 4.098, 7.634], [2.117, 0.875, 7.964], [10.036, 1.5, 10.714], [3.246, 7.139, 5.527], [9.157, 5.873, 8.592], [6.811, 0.594, 17.955], [4.259, 7.444, 23.652], [2.762, 3.632, 17.497], [0.761, 10.259, 23.608], [5.85, 10.049, 19.475], [4.245, 8.959, 20.068], [0.761, 3.639, 22.118], [4.261, 8.89, 22.13], [9.267, 3.804, 17.787], [6.013, 5.054, 21.636], [2.235, 5.024, 19.35], [7.781, 3.71, 19.919], [1.859, 5.782, 17.356], [4.26, 3.638, 22.12], [7.854, 8.654, 16.254], [1.081, 3.898, 15.478], [6.013, 10.304, 21.646], [0.76, 5.004, 23.592], [7.758, 10.258, 23.607], [7.763, 5.005, 23.593], [2.511, 5.052, 21.637], [2.17, 1.144, 18.344], [5.979, 8.535, 18.086], [2.676, 10.139, 19.531], [7.758, 2.2, 23.648], [5.397, 8.242, 14.908], [7.758, 7.445, 23.651], [6.73, 5.795, 17.539], [6.01, 6.3, 23.222], [7.809, 7.593, 18.067], [4.258, 2.198, 23.651], [0.761, 8.892, 22.133], [6.051, 9.527, 16.265], [7.679, 2.438, 18.191], [2.511, 2.524, 21.835], [9.511, 7.778, 21.841], [7.76, 8.891, 22.131], [9.509, 10.304, 21.651], [6.149, 4.956, 19.3], [6.01, 7.777, 21.84], [2.51, 10.305, 21.648], [9.51, 6.299, 23.223], [9.509, 1.057, 23.232], [2.51, 6.3, 23.222], [7.904, 6.309, 19.709], [9.521, 5.123, 19.369], [0.76, 2.2, 23.647], [9.53, 10.112, 19.551], [6.01, 1.053, 23.229], [4.19, 4.904, 19.726], [0.719, 7.542, 17.58], [4.774, 6.581, 13.122], [4.914, 2.495, 15.606], [0.724, 6.4, 19.457], [2.901, 9.624, 14.396], [0.36, 10.472, 16.578], [9.509, 2.525, 21.837], [4.264, 10.256, 23.604], [7.406, 2.875, 16.216], [4.261, 5.004, 23.593], [2.266, 8.816, 18.049], [0.767, 3.809, 19.894], [0.813, 9.477, 20.104], [2.259, 9.979, 16.241], [9.511, 5.052, 21.635], [6.008, 2.525, 21.836], [7.759, 3.64, 22.118], [2.511, 7.778, 21.84], [4.284, 10.414, 16.891], [4.006, 1.888, 17.468], [2.51, 1.055, 23.23], [7.737, 9.218, 19.976], [0.76, 7.445, 23.652], [4.416, 0.979, 19.37], [7.247, 7.964, 12.903], [5.748, 3.185, 18.36], [0.545, 2.414, 13.064], [9.425, 6.311, 17.376], [4.994, 4.475, 13.883], [7.058, 10.323, 12.448], [1.396, 7.936, 15.757], [8.255, 4.971, 15.952], [9.772, 2.164, 15.316], [6.563, 2.912, 13.696], [9.608, 8.627, 18.264], [2.792, 7.534, 14.02], [9.128, 6.244, 12.155], [3.138, 1.148, 13.521], [0.556, 2.1, 17.159], [9.552, 4.578, 14.009], [9.166, 10.356, 15.212]]}, "structure_after_r2SCAN": {"cell_angstrom": [10.5, 10.5, 29.0], "elements": "O Si Si O Si Si O O O O O O O O Si Si O Si O O Si O Si O O O O O O O O O Si Si Si Si O Si O O O O O O O O O Si Si Si O O Si O Si Si Si O O Si O Si O O O O O O O O Si O O O O Hf O Hf Hf O O Hf O O Hf O O O O O O O O O Hf O O O O Hf Hf O Hf Hf Hf O O Hf O Hf O O Hf Hf Hf O Hf O Hf Hf O Hf O O O O O O O O O O O O Hf O O Hf O O Hf Hf O O O O O O O Y Ca O Y O O O Y Ca Ca Y O Ca", "tags": "001111010100100111101010100001111000001110011111100001000101111000001001212112212111211222221112121212211222212222211212111111122121111222211212111111111111111111", "positions_angstrom": [[3.792, 8.636, 7.735], [7.759, 6.128, 6.002], [9.137, 1.097, 9.367], [6.921, 0.356, 14.647], [10.344, 8.809, 8.877], [1.375, 8.806, 11.677], [2.529, 9.743, 5.806], [4.095, 4.914, 9.905], [0.84, 8.974, 7.609], [9.559, 7.458, 8.799], [9.82, 1.981, 8.137], [0.315, 0.647, 6.117], [0.722, 8.811, 10.225], [5.934, 2.507, 5.711], [5.158, 8.145, 8.476], [6.616, 1.972, 14.742], [7.099, 5.756, 14.067], [3.173, 1.16, 9.106], [2.673, 1.342, 15.577], [5.305, 6.587, 8.094], [10.552, 0.985, 12.104], [7.894, 6.068, 7.613], [2.586, 4.511, 15.944], [7.062, 10.428, 5.666], [5.627, 2.818, 10.18], [6.581, 5.103, 5.554], [7.075, 1.338, 7.863], [5.059, 8.904, 5.428], [7.426, 7.683, 5.593], [5.13, 8.553, 10.032], [3.011, 8.445, 11.618], [4.952, 10.363, 11.989], [6.326, 7.09, 13.44], [0.003, 4.905, 6.14], [1.467, 10.311, 6.89], [2.9, 5.617, 5.935], [6.392, 8.9, 7.733], [5.436, 4.038, 6.019], [3.974, 3.368, 12.169], [9.583, 1.163, 18.342], [0.858, 7.628, 12.62], [0.161, 3.307, 5.987], [8.515, 2.015, 5.814], [3.596, 5.156, 14.896], [9.305, 0.3, 12.818], [7.553, 1.184, 10.073], [2.927, 2.522, 9.941], [10.685, 3.17, 14.11], [6.148, 1.678, 9.155], [7.073, 1.446, 6.245], [10.377, 5.223, 7.739], [4.625, 1.343, 8.443], [3.629, 8.592, 6.099], [8.925, 5.312, 10.057], [6.535, 8.962, 6.094], [9.963, 1.967, 6.517], [4.356, 5.309, 8.358], [1.296, -0.106, 12.173], [9.2, 5.596, 5.419], [4.135, 3.423, 10.58], [3.18, 10.39, 10.077], [4.141, 9.454, 10.971], [9.281, 10.038, 8.952], [1.372, 5.433, 5.467], [4.016, 4.548, 5.348], [2.956, 5.472, 7.56], [5.168, 4.098, 7.634], [2.117, 0.875, 7.964], [10.146, 1.42, 10.599], [3.246, 7.139, 5.527], [9.157, 5.873, 8.592], [7.023, 0.405, 17.586], [4.467, 7.21, 23.252], [3.016, 3.483, 17.188], [0.969, 10.024, 23.207], [6.058, 9.84, 19.084], [4.461, 8.742, 19.675], [0.969, 3.405, 21.717], [4.469, 8.656, 21.73], [9.46, 3.618, 17.43], [6.221, 4.82, 21.236], [2.438, 4.85, 18.988], [7.976, 3.508, 19.539], [2.066, 5.619, 17.021], [4.468, 3.404, 21.72], [8.007, 8.465, 15.861], [1.374, 3.764, 15.15], [6.22, 10.07, 21.246], [0.968, 4.77, 23.192], [7.966, 10.024, 23.207], [7.971, 4.771, 23.192], [2.719, 4.818, 21.236], [2.39, 0.986, 18.06], [6.169, 8.329, 17.697], [2.89, 9.934, 19.165], [7.966, 1.966, 23.248], [5.516, 7.997, 14.577], [7.966, 7.211, 23.251], [6.932, 5.595, 17.131], [6.217, 6.066, 22.822], [8.001, 7.404, 17.665], [4.466, 1.964, 23.25], [0.969, 8.658, 21.733], [6.197, 9.316, 15.882], [7.881, 2.245, 17.827], [2.719, 2.29, 21.435], [9.719, 7.543, 21.441], [7.968, 8.657, 21.731], [9.717, 10.07, 21.251], [6.345, 4.782, 18.902], [6.217, 7.543, 21.44], [2.718, 10.071, 21.248], [9.718, 6.065, 22.822], [9.717, 0.823, 22.832], [2.718, 6.066, 22.822], [8.088, 6.119, 19.318], [9.717, 4.933, 18.992], [0.968, 1.966, 23.247], [9.741, 9.907, 19.146], [6.218, 0.819, 22.829], [4.403, 4.834, 19.312], [0.914, 7.351, 17.233], [5.0, 6.397, 12.748], [5.087, 2.283, 15.252], [0.906, 6.206, 19.11], [3.128, 9.484, 14.133], [0.553, 10.338, 16.302], [9.717, 2.291, 21.437], [4.472, 10.022, 23.204], [7.576, 2.682, 15.868], [4.469, 4.77, 23.193], [2.473, 8.62, 17.695], [0.975, 3.599, 19.485], [1.013, 9.244, 19.703], [2.44, 9.815, 15.939], [9.719, 4.818, 21.235], [6.216, 2.291, 21.436], [7.967, 3.405, 21.718], [2.719, 7.544, 21.44], [4.482, 10.231, 16.588], [4.228, 1.716, 17.156], [2.718, 0.821, 22.83], [7.95, 9.009, 19.578], [0.968, 7.21, 23.251], [4.645, 0.783, 19.04], [7.39, 7.93, 12.574], [5.935, 2.989, 18.008], [0.767, 2.306, 12.831], [9.632, 6.112, 17.015], [5.254, 4.348, 13.611], [7.206, 10.266, 12.166], [1.592, 7.769, 15.439], [8.474, 4.768, 15.596], [9.994, 2.086, 15.067], [6.768, 2.744, 13.364], [9.786, 8.446, 17.841], [3.05, 7.383, 13.755], [9.215, 6.179, 12.066], [3.33, 1.128, 13.355], [0.78, 1.968, 16.895], [9.801, 4.472, 13.754], [9.319, 10.233, 14.989]]}, "run_times": ["melt and quench of 2 cells with the learned potential PET-MAD, 64 runs (162 atoms): 2,284 to 5,014 s each on 4 vCPUs (AMD EPYC, Intel Xeon).", "r²SCAN relaxation, 128 runs (162 atoms): 101 to 951 s each on 16 vCPUs (AMD EPYC, Intel Xeon).", "HSE06 single point, 4 runs (162 atoms): 421 to 576 s each on 16 vCPUs (AMD EPYC)."]}